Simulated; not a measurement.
{"formula": "GeO2", "space_group": "I-4m2", "property": "lattice thermal conductivity", "of": {"temperature_K": 300}, "method": {"name": "the phonons' Boltzmann equation with three-phonon, four-phonon and isotope scattering, and wave-like tunnelling between branches, on forces from r²SCAN", "program": "The DFT code, and phono3py 4.13, with our own scripts for the force constants, the four-phonon rates and the isotopes' scattering", "known_error": "In our test of r²SCAN near 300 K on 44 crystals that are bonded in three dimensions, it lay typically 13% above single crystals' measured values and 50% above polycrystals', and one in ten was off by a factor of 2. Our first tests had four-phonon rates from the quartic constants alone. With this record's method, on r²SCAN's or r²SCAN+rVV10's forces from the DFT code, 68 crystals' conductivities near 300 K lay a median of 12% above their measured values, and missed them by a factor of 1.3 on average. Most of those have no molecular ion."}, "notes": ["The conductivity is a mean over directions, for the perfect lattice as it is at 0 K, whether or not that survives to this temperature.", "The force constants were fitted to the forces in 118 randomly displaced supercells, with Born charges found by perturbation theory with r²SCAN.", "The strongest bonds set the cubic forces' share, which says little of a loosely held atom.", "The carriers' medians are weighted by the heat that each mode carries, and that of the free path needn't be the product of the other two. These medians follow whichever modes still carry the heat, so more scattering can raise them.", "The carriers' speed along a direction is only its part that way, and the figures that name no direction are of the mean.", "Branches are counted from the lowest at each wavevector.", "The phonons' mesh has 550 wavevectors, and a listed mode's share of the heat is that of all its equivalent wavevectors together. The modes nearest Γ also stand for the longer waves that the mesh misses, so their shares, and those of the lowest frequencies, depend on the mesh.", "Tunnelling between branches is in the conductivity, and is left out of the shares of the heat and of the medians.", "An element's sites are numbered in the order in which the structure lists them.", "Wavevectors q are in the reciprocal axes of the conventional cell.", "The remaining notes are on the crystal's structure and ground state.", "The gap in r²SCAN is typically 20 to 30% too narrow, by our tests."], "caution": "Some of these results are doubtful; see the notes after them.", "values": {"conductivity_W_per_m_K": 9.7, "conductivity_by_axis_W_per_m_K": {"a": 6.5, "b": 6.5, "c": 16}, "isotopically_pure_conductivity_W_per_m_K": 9.9, "conductivity_in_100_nm_grains_W_per_m_K": 6.7, "conductivity_by_axis_within_one_100_nm_grain_W_per_m_K": {"a": 4.5, "b": 4.5, "c": 11}, "frequency_below_which_heat_is_carried_in_100_nm_grains_cm-1": {"50%": 70, "90%": 178}, "percent_of_heat_by_the_lowest_three_branches_in_100_nm_grains": 51, "lattice_thermal_diffusivity_mm2_per_s": 5.8, "isochoric_heat_capacity_MJ_per_m3_K": 1.69, "heat_carriers": {"median_free_path_nm": null, "median_speed_km_per_s": 2.6, "median_lifetime_ps": null, "percent_of_heat_capacity_that_carries_half_the_heat": null}, "heat_carriers_along_the_best_direction": {"median_speed_km_per_s": 2.5, "median_lifetime_ps": null, "percent_of_heat_capacity_that_carries_half_the_heat": null}, "heat_carriers_along_the_worst_direction": {"median_speed_km_per_s": 1.8, "median_lifetime_ps": null, "percent_of_heat_capacity_that_carries_half_the_heat": null}, "frequency_below_which_heat_is_carried_cm-1": {"50%": 59, "90%": 156}, "percent_of_heat_by_frequency_cm-1": {"0 to 20": 6, "20 to 40": 19, "40 to 60": 27, "60 to 80": 17, "80 to 100": 6, "100 to 120": 6, "120 to 140": 7, "140 to 160": 4, "160 to 180": 2, "180 to 200": 3, "over 200": 4}, "percent_of_heat_by_branch": {"1": 19, "2": 21, "3": 18, "4": 17, "5": 3, "6": 7, "7 to 36": 16}, "modes_that_carry_the_most_heat": [{"branch": 4, "at": "q = (1/5, 0, 0)", "equivalent_wavevectors": 4, "frequency_cm-1": 28, "speed_km_per_s": 4.0, "lifetime_ps": null, "percent_of_heat": null}, {"branch": 3, "at": "q = (1/5, 0, 1/11)", "equivalent_wavevectors": 8, "frequency_cm-1": 38, "speed_km_per_s": 3.8, "lifetime_ps": null, "percent_of_heat": null}, {"branch": 2, "at": "q = (1/5, 0, 1/11)", "equivalent_wavevectors": 8, "frequency_cm-1": 22, "speed_km_per_s": 2.3, "lifetime_ps": null, "percent_of_heat": null}, {"branch": 1, "at": "q = (0, 0, 1/11)", "equivalent_wavevectors": 2, "frequency_cm-1": 14, "speed_km_per_s": 2.4, "lifetime_ps": null, "percent_of_heat": null}, {"branch": 2, "at": "q = (0, 0, 1/11)", "equivalent_wavevectors": 2, "frequency_cm-1": 14, "speed_km_per_s": 2.4, "lifetime_ps": null, "percent_of_heat": null}, {"branch": 4, "at": "q = (1/5, 1/5, 0)", "equivalent_wavevectors": 4, "frequency_cm-1": 42, "speed_km_per_s": 4.1, "lifetime_ps": null, "percent_of_heat": null}, {"branch": 4, "at": "q = (1/5, 1/5, 1/11)", "equivalent_wavevectors": 8, "frequency_cm-1": 48, "speed_km_per_s": 3.8, "lifetime_ps": null, "percent_of_heat": null}, {"branch": 2, "at": "q = (1/5, 0, 2/11)", "equivalent_wavevectors": 8, "frequency_cm-1": 34, "speed_km_per_s": 2.5, "lifetime_ps": null, "percent_of_heat": null}], "heat_capacity_weighted_anharmonic_linewidth_percent_of_frequency": 1.4, "cubic_forces_at_classical_thermal_displacements_percent_of_harmonic": 15, "four_phonon_percent_of_heat_carrying_phonons_scattering": 10, "tunnelling_percent_of_conductivity": 2}, "measured": ["Measured on GeO2 (P42/mnm): thermal conductivity 52.9 W/(m K) (film, 1100 nm, along c, 300 K, time-domain thermoreflectance)."], "structure": {"cell": {"a": 9.017, "c": 5.05}, "sites": [["Ge", "8g", 0.175, 0.175, 0], ["O", "8h", 0.1937, 0.6937, 0.25], ["O", "8i", 0.1967, 0, 0.1439]], "relaxed_in": "r²SCAN", "starting_structure": "a calculated one from the Alexandria database"}, "ground_state": {"method": "r²SCAN", "program": "dft", "energy_above_hull_meV_per_atom": 86, "magnetic_order": "none"}, "notes_on_the_results": {"notes": ["The isotopes' scattering is by Tamura's formula, with each atom's density of modes from our own sum over 27,777 wavevectors, in place of phono3py's widths.", "The four-phonon rates are our own sum of the golden rule. Beside the quartic constants, their amplitude has the cubic ones in second order, which cancel much of the quartic term where stiff bonds swing.", "Resonances, which the three-phonon rates already count, are subtracted from the four-phonon ones, and a rate that then falls below zero is set to zero.", "In a piezoelectric crystal single modes' lifetimes are sensitive to the dynamical quadrupoles, which are left out. So the listed modes have no lifetimes or shares of the heat, and only the speed is given for the carriers.", "The conductivity would be 13% higher without four-phonon scattering, and 4% lower in the relaxation-time approximation.", "Our own correction for the longest sound waves, which phono3py's mesh samples poorly, gives 7% of the conductivity.", "The grains' walls are taken to scatter every phonon. The conductivity in grains includes 0.21 W/(m K) of tunnelling, which was calculated again with the walls' scattering added to the modes' widths. The values by axis within one grain include tunnelling.", "By the fitted force constants, the lowest optical mode at Γ is 14 cm⁻¹, with 60% of its kinetic energy on O (56% on O1) and 40% on Ge; and the lowest mode of the waves that double the cell, at q = (1/2, 1/2, 0), is 30 cm⁻¹, with 55% of its kinetic energy on Ge and 45% on O (35% on O1). Under 40 cm⁻¹ the fit can be off by tens of cm⁻¹, and can hide a weak instability. A mode can be low because its atoms are heavy, so these shares needn't show which atom is held most loosely.", "In its harmonic spectrum, by frozen waves, a mode at Γ or on the zone's boundary is too soft, beside the calculation's noise, to be sure of its frequency or that it's real.", "The remaining notes are on the crystal's structure and ground state.", "The crystal's relaxation began in space group I-4 with 12 atoms in the primitive cell, and ended within 0.03 Å of the higher symmetry of space group I-4m2.", "The crystal lies 86 meV per atom above another structure of this formula, one from the Materials Project in space group P4_2/mnm."]}, "run_times": {"this_property": ["Drawing of randomly displaced supercells: 2 s on 4 vCPUs (Intel Xeon).", "r²SCAN single point, 82 runs: from 16 s (36 atoms, 6 k-points) to 50 s (60 atoms, 4 k-points) on 4 vCPUs (Intel Xeon), summing to 39 min.", "r²SCAN single point, 40 runs: from 7 s (48 atoms, 2×2×2 k-mesh) to 23 s (60 atoms, 2×2×2 k-mesh) on 16 vCPUs (Intel Xeon), summing to 8.3 min.", "r²SCAN DFPT permittivity and Born charges with their ground state (12 atoms, 45 k-points, further k-points of its own for the field's response): 9 s on 16 vCPUs (Intel Xeon).", "phono3py and our own script, phonon Boltzmann transport with three-phonon scattering and randomly sampled four-phonon processes, after a fit of force constants to given forces (12 atoms, 550 three-phonon q-points): 8.0 min on 16 vCPUs (AMD EPYC).", "Together these used 7.0 vCPU-hours."]}}